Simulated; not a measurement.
{"material": "amorphous Si₄O₅N₂", "defect": "interstitial Ni", "method": "These results are calculated by density functional theory, in the hybrid HSE06 unless a key names another functional. The film is modelled by 6 periodic cells, with no surface, which were chosen from 32 for a low energy, a wide gap and few dangling bonds. First learned NEP potentials quenched them from the melt at about 4 K/ps and a chosen density, with springs against gas molecules, and the learned PET-MAD-S 1.6 annealed those. r²SCAN then aged each by keeping whichever of over 100 local disturbances lowered it, and r²SCAN+rVV10 relaxed it to zero stress. Plain r²SCAN then relaxed its atoms once more. Each site is a random hollow of a cell. The film only relaxes about the defect, and isn't melted or annealed with it, so an impurity that was there during growth may be bonded otherwise. The search can move the defect by a bond or more, and to another place at each charge. Our plane-wave PAW DFT code relaxed each charge at fixed volume and spin, first in r²SCAN (500 eV) from distorted starts and from the neighbouring charges' structures, and then in HSE06 (450 eV) from the best of those, at the k-point (¼, ¼, ¼), with Γ too for the band edges. Spin–orbit coupling and zero-point motion are left out. Charged cells have Kumagai and Oba's correction, and vertical levels that of Gake et al., both in our own code, with the film's dielectric constants from perturbation theory in r²SCAN, at Γ in one to three of its cells. A carrier that is trapped away from the defect gets a point charge of its own, even in a neutral cell. Where such a neutral has one pair and no spin, the defect's point charge is shifted by the dipole of the ions' moves. With a distant carrier the correction is rough, and can be off by more than the error stated below.", "known_error": "In our tests, mostly on vacancies, H and main-group guests in oxides and nitrides, a site's thermodynamic level in HSE06 moved by 0.05 eV in VASP at the same structures (root mean square), by 0.2 in a cell four times as large, and by 0.2 with 60% more starts, which moved a mean of six sites by 0.1. Most hardly moved, and a few by 1 eV or more. Those starts moved HSE06's vertical levels by 0.4 eV, and formation energies in both HSE06 and r²SCAN by 0.2, apart from two sites in Si₃N₄. Where we compared them, HSE06's gaps of such cells lay from about 1.5 eV under measured ones (SiO₂ and AlN) to about 1 over (Nb₂O₅), so whether a level near an edge is in a real film's gap isn't settled.", "check_against_measurements": "We found no measured level of an identified defect in an amorphous nitride. In HSE06, eleven vertical levels in amorphous oxides were 0.9 eV from measured absorption, photoemission and detrapping energies (root mean square), which misses our bar of 0.6, though an absorption also has the attraction that these leave out. The error in a change was 1.2 eV, against 2.1 for predicting none. HSE06's thermodynamic levels in two silicate glasses failed against redox potentials in melts: under 80% of pairs were in order, and changes were worse than predicting none. A melt compensates each charge and these cells don't, and the errors follow the defect's charge, by about 1 eV for each unit.", "warnings": ["Some of these results are doubtful; see the notes after them."], "definitions": "A level is the Fermi level at which two relaxed charges are equal in energy, whatever barrier lies between them. A vertical level keeps the atoms of its first charge, and has no attraction between electron and hole. Each method's edges are its own highest filled and lowest empty levels of the same cell with nothing added. They can be tail states, and they and the film's own traps can lie on the miscoordinated atoms that a fast quench leaves. U is the level at which a charge gains an electron less that at which it loses one. It is given only at sites where every carrier is on or beside the defect, and the spin on the Ni changes in both steps with no bond between anions made or broken, so its mean needn't be the difference of the mean levels. A carrier counts as spread if under about half of it lies in a sphere of 15 atoms' volume. So small a cell can't hold a shallow, hydrogen-like state. A state with no unpaired electron is spin-restricted. Some vertical levels' final states were also tried with two unpaired electrons, of parallel or opposed spins, and the lowest that is on or beside the defect counts. Each method has its own state of each charge, which is the lowest that it found before any correction, except that one with a spread carrier has to be 0.7 eV lower to count, and one with a carrier trapped elsewhere 0.5 eV. Charges that weren't tried can be lower, as the film itself can trap further carriers. A bond is any contact within 0.45 Å of the covalent radii's sum that no third atom bridges at over 80°. But two cations, or two anions, that have two N or O neighbours in common count as bonded only if they share a filled orbital near the gap. Formation energies have the Fermi level at the method's own valence edge, and exchange atoms with fcc Ni. They leave out what the glass itself gained, where undoing the defect shows a gain. If the Ni held all the change, its formal valence would be the charge. An atom's spin or share is that in its Voronoi cell. Where a state lists contacts between the film's cations, two that have an N or O neighbour in common appear only if they share a filled orbital near the gap. A real bond can be missing from that list.", "charges_tried": ["+2", "+1", "0"], "charges_left_out_as_too_large_for_the_cell": ["+4", "+3"], "site": "6 of 6", "place_angstrom": [0.88, 10.24, 4.57], "the_host_cells_atoms_by_number_of_bonds_in_r2scan": {"N": {"2": 1, "3": 19}, "O": {"2": 50}, "Si": {"3": 1, "4": 39}}, "structure_before_relaxing_made_from_the_r2scan_host": {"lattice_angstrom": [[11.639, 0.125, -0.219], [0.125, 11.409, -0.137], [-0.219, -0.137, 11.221]], "positions_angstrom": {"N1": [8.12, 10.41, 4.03], "N2": [9.36, 0.56, 6.52], "N3": [5.11, 6.68, 9.82], "N4": [4.92, 9.62, 1.82], "N5": [10.39, 4.58, 4.05], "N6": [7.69, 3.04, 0.42], "N7": [8.94, 5.2, 1.93], "N8": [-0.1, 7.8, 9.24], "N9": [3.77, 2.01, 8.81], "N10": [6.03, 2.82, 7.15], "N11": [2.62, 10.43, 1.35], "N12": [6.72, 1.04, 2.52], "N13": [0.15, 7.5, 0.45], "N14": [10.82, 1.34, 8.37], "N15": [5.14, 2.8, 1.83], "N16": [5.77, 8.65, 4.25], "N17": [9.09, 8.79, 10.3], "N18": [6.52, 9.17, 8.76], "N19": [7.24, 10.09, 6.27], "N20": [10.32, 3.21, 6.05], "O21": [1.63, 0.79, 9.92], "O22": [9.0, 10.52, 8.47], "O23": [10.14, 2.74, 1.54], "O24": [1.78, 6.83, 2.58], "O25": [3.99, 0.15, 11.02], "O26": [11.39, 1.98, 3.76], "O27": [6.8, 8.66, 0.02], "O28": [10.94, 6.97, 2.81], "O29": [6.47, 1.94, 9.36], "O30": [1.51, 8.33, 7.02], "O31": [6.81, 4.61, 9.1], "O32": [7.72, 3.83, 5.15], "O33": [6.71, 7.11, 2.31], "O34": [9.65, 4.24, 10.77], "O35": [1.25, 3.5, 5.06], "O36": [3.26, 4.7, 9.05], "O37": [4.26, 7.05, 2.67], "O38": [3.21, 3.71, 6.64], "O39": [8.88, 7.87, 1.41], "O40": [0.13, 2.66, 10.81], "O41": [3.54, 6.96, 7.78], "O42": [3.2, 2.75, 0.05], "O43": [8.24, 10.43, 1.23], "O44": [1.72, 5.82, 6.23], "O45": [9.09, 5.71, 6.29], "O46": [4.17, 9.08, 10.32], "O47": [1.31, 2.94, 8.44], "O48": [11.62, 4.85, 1.42], "O49": [5.34, 0.11, 7.84], "O50": [7.44, 6.06, 0.03], "O51": [4.67, 9.39, 6.62], "O52": [8.29, 7.85, 5.11], "O53": [3.16, 5.06, 4.18], "O54": [0.12, 10.09, -0.1], "O55": [5.31, 2.63, 4.48], "O56": [4.01, 0.62, 3.23], "O57": [0.45, 9.22, 2.4], "O58": [0.14, 0.42, 1.9], "O59": [3.25, 4.86, 1.61], "O60": [8.62, 7.87, 7.78], "O61": [3.39, 7.6, 5.29], "O62": [9.38, 0.69, 2.84], "O63": [10.71, 7.83, 6.32], "O64": [7.2, 1.27, 5.3], "O65": [5.22, 4.52, -0.13], "O66": [11.38, 10.12, 7.49], "O67": [0.38, 5.12, 10.25], "O68": [3.37, 9.87, 4.19], "O69": [2.34, 6.84, 10.17], "O70": [8.63, 2.96, 8.0], "Si71": [11.46, 4.39, -0.17], "Si72": [0.51, 1.89, 9.44], "Si73": [4.17, 3.78, 0.84], "Si74": [3.1, 5.95, 2.8], "Si75": [10.68, 1.49, 2.4], "Si76": [2.38, 4.53, 5.5], "Si77": [6.56, 2.73, 5.54], "Si78": [10.83, 8.68, 10.42], "Si79": [4.06, 10.2, 0.36], "Si80": [3.13, 1.33, 10.28], "Si81": [7.97, 6.51, 1.48], "Si82": [9.78, 2.12, 7.2], "Si83": [5.96, 10.03, 7.37], "Si84": [7.32, 9.12, 4.83], "Si85": [7.12, 3.17, 8.47], "Si86": [9.25, 4.4, 5.37], "Si87": [10.52, 5.41, 2.57], "Si88": [3.54, 6.28, 9.24], "Si89": [11.34, 3.29, 4.67], "Si90": [5.46, 8.11, 2.62], "Si91": [0.43, 7.6, 2.13], "Si92": [8.14, 11.36, 5.52], "Si93": [6.05, 5.34, 10.33], "Si94": [9.06, 3.79, 0.85], "Si95": [4.32, 8.9, 5.12], "Si96": [8.29, 9.09, 8.79], "Si97": [2.52, 7.18, 6.57], "Si98": [2.87, 3.36, 8.21], "Si99": [8.32, 9.03, 0.45], "Si100": [0.73, 6.69, 10.3], "Si101": [0.03, 8.41, 7.64], "Si102": [8.13, 11.3, 2.59], "Si103": [9.18, 7.32, 6.36], "Si104": [0.88, 10.41, 1.33], "Si105": [5.59, 8.34, 9.97], "Si106": [10.26, 11.23, 7.73], "Si107": [6.69, 2.3, 1.39], "Si108": [5.2, 1.7, 3.16], "Si109": [5.31, 1.65, 8.22], "Si110": [3.7, 10.49, 2.74], "Ni111": [0.88, 10.24, 4.57]}}, "gap_in_hse06_ev": 5.7, "gap_in_r2scan_ev": 4.69, "levels": [{"charges": "+2/+1", "above_valence_edge_in_hse06_ev": 0.75, "below_conduction_edge_in_hse06_ev": 4.95, "above_valence_edge_in_r2scan_ev": 0.21}, {"charges": "+1/0", "above_valence_edge_in_hse06_ev": 3.27, "below_conduction_edge_in_hse06_ev": 2.43, "above_valence_edge_in_r2scan_ev": 2.02}], "vertical_levels": [{"from_charge": "+2", "to_charge": "+1", "above_valence_edge_in_hse06_ev": 1.85, "below_conduction_edge_in_hse06_ev": 3.85}, {"from_charge": "+1", "to_charge": "0", "above_valence_edge_in_hse06_ev": 5.38, "below_conduction_edge_in_hse06_ev": 0.32}, {"from_charge": "0", "to_charge": "+1", "above_valence_edge_in_hse06_ev": 1.29, "below_conduction_edge_in_hse06_ev": 4.41}], "u_by_charge_in_hse06_ev": {"+1": 2.52}, "states_in_hse06": [{"charge": "+2", "unpaired_electrons": 2, "carriers": "on or beside the defect", "lowest_of_the_charges_tried_at_fermi_levels": "below 0.75 eV", "formation_energy_in_r2scan_ev": 0.66, "correction_included_in_hse06_ev": 1.78, "bonds_of_the_added_Ni": "O at 1.96, O at 2.01, O at 2.02, O at 2.02 Å", "atoms_with_most_spin": [{"atom": "Ni111", "spin": 1.77}], "unpaired_electrons_tried_in_either_method": [0, 2], "starts": {"HSE06": 2, "r²SCAN": 18}, "largest_force_ev_per_angstrom": 0.02, "relaxed_positions_of_atoms_that_moved_over_0.15_angstrom": {"O24": [1.8, 6.89, 2.73], "O57": [0.61, 9.1, 2.49], "O61": [3.22, 7.75, 5.25], "Si91": [0.37, 7.47, 2.04], "Ni111": [1.87, 8.5, 3.94]}}, {"charge": "+1", "unpaired_electrons": 1, "carriers": "on or beside the defect", "lowest_of_the_charges_tried_at_fermi_levels": "above 0.75 eV and below 3.27 eV", "formation_energy_in_r2scan_ev": 0.88, "correction_included_in_hse06_ev": 0.53, "bonds_of_the_added_Ni": "O at 2.10, O at 2.17, O at 2.22 Å", "atoms_with_most_spin": [{"atom": "Ni111", "spin": 0.97}], "other_minima": [{"uncorrected_energy_over_this_in_hse06_ev": 0.1, "unpaired_electrons": 1}], "unpaired_electrons_tried_in_either_method": [1, 3], "starts": {"HSE06": 2, "r²SCAN": 13}, "largest_force_ev_per_angstrom": 0.037, "relaxed_positions_of_atoms_that_moved_over_0.15_angstrom": {"N8": [0.02, 7.9, 9.22], "O30": [1.38, 8.39, 6.61], "O41": [3.21, 7.2, 7.98], "O56": [4.05, 0.53, 3.36], "O57": [0.55, 9.17, 2.53], "O61": [3.52, 7.51, 5.39], "O67": [0.25, 5.18, 10.2], "O68": [3.27, 9.72, 4.19], "O69": [2.34, 6.74, 10.36], "Ni111": [1.21, 9.11, 4.52]}}, {"charge": "0", "unpaired_electrons": 0, "carriers": "on or beside the defect", "lowest_of_the_charges_tried_at_fermi_levels": "above 3.27 eV", "formation_energy_in_r2scan_ev": 2.9, "bonds_of_the_added_Ni": "O at 1.87, O at 1.92, Si at 2.11 Å", "other_minima": [{"uncorrected_energy_over_this_in_hse06_ev": 1.41, "unpaired_electrons": 0}], "unpaired_electrons_tried_in_either_method": [0, 2], "starts": {"HSE06": 2, "r²SCAN": 18}, "largest_force_ev_per_angstrom": 0.023, "relaxed_positions_of_atoms_that_moved_over_0.15_angstrom": {"N4": [4.76, 9.58, 1.85], "N11": [2.57, 10.52, 1.1], "O51": [4.78, 9.24, 6.74], "O56": [3.9, 0.63, 3.12], "O68": [3.51, 10.07, 4.49], "Si110": [3.47, 10.49, 2.73], "Ni111": [1.84, 9.64, 3.77]}}], "notes_on_the_results": {"warnings": ["HSE06 often shares a hole between two O in silica, as at five of our six sites of Al there, where spin resonance finds it on one."]}}